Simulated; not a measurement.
{"series": "The ions of Co(OAc)ₙ, in the gas", "what_changes": "the number of OAc ligands, n", "about": "These values are gathered from the members' own records, and the series may have further members that aren't given here. A pair of members is compared in the methods that have both. The methods disagree on it if two put it in opposite orders, each by more than any stated margin, and it's otherwise too close to tell if one is within that margin. Signs are counted likewise. A percentage is null where the mean size is within the margin. Agreement between methods doesn't show that they're right.", "quantities": [{"quantity": "the vertical ionisation energy, in eV", "methods_and_checks": ["Single points in PySCF, in a triple-zeta basis with diffuse functions (quadruple zeta for CCSD(T)), on ωB97X-D3(BJ) structures, with a shared spin–orbit shift and, unless the value is vertical, zero-point energy. A member may never have been made. The check that follows covers only the members that are marked as within it. On 24 measured vertical ionisation energies of transition metals' compounds (d⁰ and d¹⁰ halides and oxides, metallocenes and two carbonyls), ωB97M-V is off by a mean of 0.22 eV (2.3%), which passes the limit of 5% that was set beforehand, as do its trends."], "members": [{"member": "Co(OAc)", "note": "In the reference determinant of CCSD(T), Co(OAc) is a mixture of spins (⟨S²⟩ is 2.88, against 2.00 for a pure triplet), which makes CCSD(T) and B2GP-PLYP-D3(BJ) less sure. In B2GP-PLYP-D3(BJ), Co(OAc) slid away from the electronic state that it started in.", "ωB97M-V": 7.56, "PBE0-D3(BJ)": 7.4, "r²SCAN-D4": 7.48, "B2GP-PLYP-D3(BJ)": 7.18, "CCSD(T)": 7.38}, {"member": "Co(OAc)2", "note": "In ωB97M-V, Co(OAc)2⁺ at the neutral's structure slid away from the electronic state that it started in.", "ωB97M-V": 9.73, "PBE0-D3(BJ)": 9.34, "r²SCAN-D4": 8.83, "B2GP-PLYP-D3(BJ)": 9.85}, {"member": "Co(OAc)3", "note": "ωB97M-V lies 0.35 eV outside the other functionals' range for this value, so the main value is unsure. In smaller compounds of transition metals where it did so, CCSD(T) usually lay towards the others. In the reference determinant of B2GP-PLYP-D3(BJ), Co(OAc)3⁺ at the neutral's structure is a mixture of spins (⟨S²⟩ is 1.54, against 0.75 for a pure doublet), which makes B2GP-PLYP-D3(BJ) less sure.", "ωB97M-V": 9.55, "PBE0-D3(BJ)": 8.93, "r²SCAN-D4": 8.4, "B2GP-PLYP-D3(BJ)": 9.2}], "agreement": {"margin": 0.05, "all methods": {"on_each_member's_sign": {"agree": 3, "disagree": 0}, "on_each_pair's_order": {"agree": 3, "disagree": 0}}, "PBE0-D3(BJ) against ωB97M-V": {"on_each_member's_sign": {"agree": 3, "disagree": 0}, "on_each_pair's_order": {"agree": 3, "disagree": 0}, "mean_difference": -0.39, "mean_absolute_difference_as_percent_of_the_mean_size": 4.4, "mean_absolute_difference_in_changes_between_members_as_percent_of_their_mean_size": 21.2}, "r²SCAN-D4 against ωB97M-V": {"on_each_member's_sign": {"agree": 3, "disagree": 0}, "on_each_pair's_order": {"agree": 3, "disagree": 0}, "mean_difference": -0.71, "mean_absolute_difference_as_percent_of_the_mean_size": 7.9, "mean_absolute_difference_in_changes_between_members_as_percent_of_their_mean_size": 49.3}, "B2GP-PLYP-D3(BJ) against ωB97M-V": {"on_each_member's_sign": {"agree": 3, "disagree": 0}, "on_each_pair's_order": {"agree": 3, "disagree": 0}, "mean_difference": -0.203, "mean_absolute_difference_as_percent_of_the_mean_size": 3.2, "mean_absolute_difference_in_changes_between_members_as_percent_of_their_mean_size": 23.0}}}, {"quantity": "the adiabatic ionisation energy, in eV", "methods_and_checks": ["Single points in PySCF, in a triple-zeta basis with diffuse functions (quadruple zeta for CCSD(T)), on ωB97X-D3(BJ) structures, with a shared spin–orbit shift and, unless the value is vertical, zero-point energy. A member may never have been made. Each ion has the lowest form that any start reached. Other isomers weren't searched for, and may lie lower. The check that follows covers only the members that are marked as within it. On 23 measured adiabatic ionisation energies of transition metals' compounds (small oxides, carbonyls, Cp compounds and three monofluorides), ωB97M-V is off by a mean of 0.22 eV (2.9%), which passes the limit of 5% that was set beforehand, as do its trends."], "members": [{"member": "Co(OAc)", "note": "In the reference determinant of CCSD(T), Co(OAc) is a mixture of spins (⟨S²⟩ is 2.88, against 2.00 for a pure triplet), which makes CCSD(T) and B2GP-PLYP-D3(BJ) less sure. In B2GP-PLYP-D3(BJ), Co(OAc) slid away from the electronic state that it started in.", "ωB97M-V": 7.3, "PBE0-D3(BJ)": 7.15, "r²SCAN-D4": 7.23, "B2GP-PLYP-D3(BJ)": 6.94, "CCSD(T)": 7.09}, {"member": "Co(OAc)2", "note": "In B2GP-PLYP-D3(BJ), Co(OAc)2⁺ slid away from the electronic state that it started in.", "ωB97M-V": 8.85, "PBE0-D3(BJ)": 8.54, "r²SCAN-D4": 7.96, "B2GP-PLYP-D3(BJ)": 8.86}, {"member": "Co(OAc)3", "note": "ωB97M-V lies 0.49 eV outside the other functionals' range for this value, so the main value is unsure. In smaller compounds of transition metals where it did so, CCSD(T) usually lay towards the others. In the reference determinant of B2GP-PLYP-D3(BJ), Co(OAc)3⁺ is a mixture of spins (⟨S²⟩ is 1.25, against 0.75 for a pure doublet), which makes B2GP-PLYP-D3(BJ) less sure.", "ωB97M-V": 9.32, "PBE0-D3(BJ)": 8.75, "r²SCAN-D4": 8.25, "B2GP-PLYP-D3(BJ)": 8.83}], "agreement": {"margin": 0.05, "all methods": {"on_each_member's_sign": {"agree": 3, "disagree": 0}, "on_each_pair's_order": {"agree": 2, "disagree": 0, "too_close_to_tell": 1}}, "PBE0-D3(BJ) against ωB97M-V": {"on_each_member's_sign": {"agree": 3, "disagree": 0}, "on_each_pair's_order": {"agree": 3, "disagree": 0}, "mean_difference": -0.343, "mean_absolute_difference_as_percent_of_the_mean_size": 4.0, "mean_absolute_difference_in_changes_between_members_as_percent_of_their_mean_size": 20.8}, "r²SCAN-D4 against ωB97M-V": {"on_each_member's_sign": {"agree": 3, "disagree": 0}, "on_each_pair's_order": {"agree": 3, "disagree": 0}, "mean_difference": -0.677, "mean_absolute_difference_as_percent_of_the_mean_size": 8.0, "mean_absolute_difference_in_changes_between_members_as_percent_of_their_mean_size": 49.5}, "B2GP-PLYP-D3(BJ) against ωB97M-V": {"on_each_member's_sign": {"agree": 3, "disagree": 0}, "on_each_pair's_order": {"agree": 2, "disagree": 0, "too_close_to_tell": 1}, "mean_difference": -0.28, "mean_absolute_difference_as_percent_of_the_mean_size": 3.4, "mean_absolute_difference_in_changes_between_members_as_percent_of_their_mean_size": 24.8}}}, {"quantity": "the adiabatic electron affinity, in eV", "methods_and_checks": ["Single points in PySCF, in a triple-zeta basis with diffuse functions (quadruple zeta for CCSD(T)), on ωB97X-D3(BJ) structures, with a shared spin–orbit shift and, unless the value is vertical, zero-point energy. A member may never have been made. Each ion has the lowest form that any start reached. Other isomers weren't searched for, and may lie lower. The check that follows covers only the members that are marked as within it. On 36 measured adiabatic electron affinities of transition metals' compounds (mostly oxides and carbonyls, with only two halides), ωB97M-V is off by a mean of 0.20 eV (9.8%), which passes the limit of 12% that was set beforehand, as do its trends."], "members": [{"member": "Co(OAc)", "note": "Co(OAc)⁻ has 1 stretched or broken Co–O bond (3.17 Å). So this value isn't comparable with an intact ion's. In the reference determinant of CCSD(T), Co(OAc) is a mixture of spins (⟨S²⟩ is 2.88, against 2.00 for a pure triplet), which makes CCSD(T) and B2GP-PLYP-D3(BJ) less sure. In B2GP-PLYP-D3(BJ), Co(OAc) slid away from the electronic state that it started in.", "ωB97M-V": 1.08, "PBE0-D3(BJ)": 1.19, "r²SCAN-D4": 1.23, "B2GP-PLYP-D3(BJ)": 1.4, "CCSD(T)": 1.34}, {"member": "Co(OAc)2", "note": "Co(OAc)2⁻ has 2 stretched or broken Co–O bonds (2.91 Å). So this value isn't comparable with an intact ion's. In the reference determinant of B2GP-PLYP-D3(BJ), Co(OAc)2⁻ is a mixture of spins (⟨S²⟩ is 2.39, against 2.00 for a pure triplet), which makes B2GP-PLYP-D3(BJ) less sure.", "ωB97M-V": 1.04, "PBE0-D3(BJ)": 0.99, "r²SCAN-D4": 1.14, "B2GP-PLYP-D3(BJ)": 0.99}, {"member": "Co(OAc)3", "ωB97M-V": 3.2, "PBE0-D3(BJ)": 3.25, "r²SCAN-D4": 2.37, "B2GP-PLYP-D3(BJ)": 3.53}], "agreement": {"margin": 0.05, "all methods": {"on_each_member's_sign": {"agree": 3, "disagree": 0}, "on_each_pair's_order": {"agree": 2, "disagree": 0, "too_close_to_tell": 1}}, "PBE0-D3(BJ) against ωB97M-V": {"on_each_member's_sign": {"agree": 3, "disagree": 0}, "on_each_pair's_order": {"agree": 2, "disagree": 0, "too_close_to_tell": 1}, "mean_difference": 0.0367, "mean_absolute_difference_as_percent_of_the_mean_size": 3.9, "mean_absolute_difference_in_changes_between_members_as_percent_of_their_mean_size": 7.4}, "r²SCAN-D4 against ωB97M-V": {"on_each_member's_sign": {"agree": 3, "disagree": 0}, "on_each_pair's_order": {"agree": 2, "disagree": 0, "too_close_to_tell": 1}, "mean_difference": -0.193, "mean_absolute_difference_as_percent_of_the_mean_size": 20.3, "mean_absolute_difference_in_changes_between_members_as_percent_of_their_mean_size": 45.4}, "B2GP-PLYP-D3(BJ) against ωB97M-V": {"on_each_member's_sign": {"agree": 3, "disagree": 0}, "on_each_pair's_order": {"agree": 2, "disagree": 0, "too_close_to_tell": 1}, "mean_difference": 0.2, "mean_absolute_difference_as_percent_of_the_mean_size": 13.2, "mean_absolute_difference_in_changes_between_members_as_percent_of_their_mean_size": 17.6}}}, {"quantity": "the peak of the total cross section for ionisation by electrons, in Å²", "methods_and_checks": ["The binary-encounter-Bethe (BEB) model, on PySCF's Hartree–Fock orbitals with its threshold moved to DFT's ionisation energy, or on G₀W₀'s levels from ωB97X-D3(BJ). Both have core potentials beyond Ne. On 1 measured peak cross section of a transition metal's compound, BEB on Hartree–Fock's levels is off by 0.30 Å² (2.0%), but that is too few to judge."], "members": [{"member": "Co(OAc)", "note": "Hartree–Fock settled in another electronic state than DFT's, so the sum on its levels is rougher than usual. In the reference determinant of CCSD(T), Co(OAc) is a mixture of spins (⟨S²⟩ is 2.88, against 2.00 for a pure triplet), which makes CCSD(T) and B2GP-PLYP-D3(BJ) less sure. Its own record has more doubts.", "BEB on Hartree–Fock's levels": 9.61}, {"member": "Co(OAc)2", "BEB on Hartree–Fock's levels": 15.8, "BEB on G₀W₀'s levels": 18.5}, {"member": "Co(OAc)3", "BEB on Hartree–Fock's levels": 22.2, "BEB on G₀W₀'s levels": 26.8}], "agreement": {"BEB on G₀W₀'s levels against BEB on Hartree–Fock's levels": {"on_each_member's_sign": {"agree": 2, "disagree": 0}, "on_each_pair's_order": {"agree": 1, "disagree": 0}, "mean_difference": 3.65, "mean_absolute_difference_as_percent_of_the_mean_size": 19.2, "mean_absolute_difference_in_changes_between_members_as_percent_of_their_mean_size": 29.7}}}, {"quantity": "the mean static electronic polarisability, in Å³", "methods_and_checks": ["ωB97M-V without its VV10 term, in PySCF, with all electrons in x2c-TZVPPall and diffuse functions. The polarisability is the electronic part alone, from the dipole in small static fields. The check that follows covers only the members that are marked as within it. On 16 measured polarisabilities (of hydrides, halides, three metallocenes and OsO4), ωB97M-V is off by a mean of 0.31 Å³ (3.6%), which passes the limit of 6% that was set beforehand, as do its trends."], "members": [{"member": "Co(OAc)", "note": "In the reference determinant of CCSD(T), Co(OAc) is a mixture of spins (⟨S²⟩ is 2.88, against 2.00 for a pure triplet), which makes CCSD(T) and B2GP-PLYP-D3(BJ) less sure. In B2GP-PLYP-D3(BJ), Co(OAc) slid away from the electronic state that it started in.", "ωB97M-V": 9.11}, {"member": "Co(OAc)2", "ωB97M-V": 12.3}, {"member": "Co(OAc)3", "ωB97M-V": 17.8}]}]}